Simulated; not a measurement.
{"material": "amorphous Si₁O₁.₂₂N₀.₅₂ on 4H-SiC", "family": "amorphous insulators on GaN and silicon carbide", "design": {"channel": "4H-SiC", "host": "Si", "guest": "Si", "share": 0.4, "nitrogen": 0.3}, "what": "one cell of amorphous Si₁O₁.₂₂N₀.₅₂", "formula": "N22O53Si43", "method": "Quenched from the melt with the learned potential PET-MAD, which also gave the vibrations, and relaxed with its cell in r²SCAN (our DFT code). The gap with vibrations is from one snapshot, so its difference from the gap at rest is noisy. A gap is at Γ. It passes over one filled level for every 20 anions, and up to as many empty ones that are spread over fewer than ten atoms. The optical permittivity is from r²SCAN in VASP.", "check_against_measurements": {"summary": "Barriers for holes were compared with 18 photoemission values from three groups, mostly of simple oxides on GaN. A change of insulator within one group's values was 0.63 eV off, against 1.03 eV for predicting no change, but among the metal oxides alone it was hardly better than predicting no change. Barriers for electrons failed the same check (1.6 eV off, no better than no change), and oxynitrides, the interface's own dipole and the other properties are unchecked.", "properties": {"barrier for holes": {"bar": "missed, with an error in a change of 0.63 eV, where 0.5 was allowed and predicting no change gives 1.03", "least_change_taken_as_resolved": "0.65 eV"}}, "failed": {"barrier for electrons": "an error in a change of 1.63 eV, against a bar of 0.50 and 1.60 for predicting no change"}}, "known_limit": "Against 12 measured cases on GaN and SiC, ten of this method's conduction edges were within about 0.8 eV, as often high as low. MgO's was about 3 eV too low, and that of an oxide of Al and Ti 1.5 eV too high. So a change in the barrier for electrons between insulators was no better than predicting none.", "caveats": ["By our own rule, a cell is partly crystallised if its cations' strongest Bragg peak is over half a perfect crystal's. Glassy ones have 0.15 to 0.4 of it, and some lie between.", "The hybrid's gaps of these glasses can miss those of real films by about 2 eV either way. Silica's is 9.9 eV against a measured 8.9 (Afanas'ev and Stesmans, 2000), and MgO's barriers on GaN are 2.3 eV for holes and 0.1 for electrons, against a measured 1.2 and 2.8 (Supardan and colleagues, 2019)."], "quench_ps": 13.8, "partly_crystallised": false, "density_g_cm3": 2.451, "optical_permittivity_zz": 2.638, "gap_ev": {"r2scan": 3.633, "hse06": 4.578, "dielectric_dependent_pbe0": 6.507, "dielectric_dependent_pbe0_with_vibrations": 6.333}, "cations": {"Si": {"anions_around": 3.953, "median_bond_angstrom": 1.641}}, "largest_force_left_ev_angstrom": 0.053, "structure_from_learned_potential": {"lattice_angstrom": [[11.708, 0.0, 0.0], [0.0, 11.708, 0.0], [0.0, 0.0, 11.708]], "sites_fractional": [["N", 0.0316, 0.0835, 0.2679], ["O", 0.4175, 0.7923, 0.2647], ["N", 0.4052, 0.2475, 0.2982], ["O", 0.2202, 0.6046, 0.0593], ["N", 0.7316, 0.3678, 0.5281], ["O", 0.2597, 0.8203, 0.0847], ["O", 0.8318, 0.9545, 0.7066], ["Si", 0.0373, 0.4407, 0.6403], ["O", 0.6187, 0.3706, 0.6951], ["O", 0.0113, 0.0264, 0.604], ["O", 0.4499, 0.9652, 0.8869], ["N", 0.6022, 0.7091, 0.3749], ["O", 0.4045, 0.2216, 0.0604], ["N", 0.0087, 0.1382, 0.839], ["Si", 0.96, 0.9219, 0.6767], ["O", 0.2061, 0.682, 0.6574], ["Si", 0.5254, 0.6227, 0.8097], ["Si", 0.3399, 0.9499, 0.5915], ["O", 0.9228, 0.3871, 0.5747], ["O", 0.905, 0.901, 0.1595], ["O", 0.02, 0.5728, 0.6642], ["Si", 0.3463, 0.9778, 0.8006], ["Si", 0.5705, 0.782, 0.2634], ["Si", 0.7995, 0.6001, 0.1078], ["Si", 0.4354, 0.2671, 0.4465], ["O", 0.8755, 0.4613, 0.3542], ["Si", 0.1745, 0.7293, 0.0127], ["O", 0.804, 0.1307, 0.9373], ["O", 0.5761, 0.123, 0.1625], ["Si", 0.155, 0.1305, 0.8314], ["Si", 0.1843, 0.3051, 0.4833], ["Si", 0.0706, 0.7018, 0.6359], ["O", 0.8833, 0.9859, 0.3725], ["O", 0.1814, 0.1534, 0.6977], ["Si", 0.1305, 0.0917, 0.5859], ["O", 0.1029, 0.1936, 0.4986], ["Si", 0.9312, 0.5571, 0.2647], ["O", 0.1455, 0.4106, 0.5609], ["N", 0.64, 0.3124, 0.9196], ["O", 0.807, 0.5032, 0.7207], ["Si", 0.9286, 0.8303, 0.0394], ["N", 0.6155, 0.1107, 0.7942], ["Si", 0.7468, 0.6198, 0.6755], ["N", 0.8201, 0.2723, 0.7611], ["N", 0.9133, 0.5073, 0.1191], ["Si", 0.7315, 0.8549, 0.6925], ["O", 0.793, 0.7346, 0.7357], ["O", 0.0152, 0.1056, 0.0523], ["N", 0.6341, 0.9386, 0.0077], ["Si", 0.5661, 0.9884, 0.1325], ["Si", 0.0644, 0.1785, 0.1603], ["Si", 0.9128, 0.3679, 0.0824], ["Si", 0.6553, 0.7894, 0.0093], ["N", 0.0394, 0.752, 0.0328], ["N", 0.0256, 0.8108, 0.714], ["O", 0.4391, 0.5577, 0.0779], ["O", 0.453, 0.2649, 0.7738], ["Si", 0.5445, 0.3623, 0.8189], ["N", 0.6793, 0.5221, 0.0663], ["O", 0.2178, 0.2209, 0.9112], ["Si", 0.7201, 0.2042, 0.8521], ["Si", 0.3385, 0.8834, 0.1722], ["O", 0.0578, 0.845, 0.3187], ["O", 0.2787, 0.9335, 0.2882], ["O", 0.2341, 0.734, 0.3919], ["O", 0.1799, 0.3331, 0.3503], ["Si", 0.9745, 0.9403, 0.2715], ["Si", 0.325, 0.8315, 0.3733], ["O", 0.5051, 0.3893, 0.4624], ["O", 0.2172, 0.746, 0.88], ["O", 0.2265, 0.0132, 0.8595], ["O", 0.3912, 0.8754, 0.4879], ["O", 0.2912, 0.4024, 0.9932], ["Si", 0.2726, 0.3121, 0.2512], ["O", 0.3043, 0.4387, 0.2049], ["Si", 0.9314, 0.0715, 0.9471], ["O", 0.8216, 0.6487, 0.2365], ["Si", 0.278, 0.268, 0.0237], ["N", 0.5296, 0.2052, 0.5555], ["O", 0.3137, 0.2661, 0.5117], ["Si", 0.5022, 0.1556, 0.6946], ["O", 0.0439, 0.7269, 0.5035], ["O", 0.6137, 0.6065, 0.7041], ["O", 0.5674, 0.3425, 0.1476], ["Si", 0.0924, 0.7189, 0.3735], ["N", 0.8701, 0.2315, 0.4006], ["Si", 0.5891, 0.9822, 0.87], ["O", 0.4286, 0.9675, 0.1157], ["N", 0.4055, 0.046, 0.6816], ["Si", 0.5964, 0.3377, 0.555], ["N", 0.0541, 0.6055, 0.3047], ["Si", 0.791, 0.3786, 0.6623], ["O", 0.9507, 0.3385, 0.9512], ["O", 0.7535, 0.6326, 0.5368], ["N", 0.5961, 0.7299, 0.1314], ["N", 0.6771, 0.8534, 0.564], ["O", 0.9894, 0.2946, 0.1706], ["O", 0.6056, 0.9176, 0.2443], ["O", 0.5044, 0.4865, 0.8559], ["Si", 0.9268, 0.1175, 0.3625], ["Si", 0.4892, 0.2314, 0.1715], ["Si", 0.2844, 0.7241, 0.7618], ["Si", 0.6664, 0.3743, 0.0548], ["O", 0.7995, 0.7419, 0.0276], ["Si", 0.9542, 0.2788, 0.826], ["O", 0.784, 0.3169, 0.0953], ["N", 0.203, 0.2326, 0.146], ["Si", 0.3108, 0.5064, 0.0831], ["O", 0.0393, 0.3595, 0.7524], ["O", 0.9121, 0.9349, 0.944], ["O", 0.2243, 0.0026, 0.5375], ["Si", 0.6764, 0.7391, 0.486], ["Si", 0.8505, 0.3615, 0.4431], ["O", 0.6406, 0.8809, 0.7946], ["N", 0.4098, 0.6772, 0.7648], ["Si", 0.5617, 0.6109, 0.0529], ["N", 0.5879, 0.6869, 0.928], ["O", 0.3054, 0.8722, 0.7107]]}, "structure_after_r2scan": {"lattice_angstrom": [[11.886, -0.106, -0.166], [-0.106, 11.549, 0.021], [-0.166, 0.021, 11.668]], "sites_fractional": [["N", 0.0323, 0.0838, 0.27], ["O", 0.414, 0.7907, 0.2607], ["N", 0.4038, 0.2515, 0.2988], ["O", 0.2227, 0.6101, 0.0622], ["N", 0.7336, 0.3631, 0.5273], ["O", 0.2509, 0.8293, 0.0817], ["O", 0.8347, 0.9564, 0.7003], ["Si", 0.0389, 0.4395, 0.6409], ["O", 0.6221, 0.3702, 0.6939], ["O", 0.0091, 0.029, 0.5948], ["O", 0.4543, 0.9608, 0.8818], ["N", 0.5915, 0.7093, 0.3796], ["O", 0.3978, 0.223, 0.062], ["N", 0.0089, 0.1344, 0.8377], ["Si", 0.9596, 0.9236, 0.6701], ["O", 0.2053, 0.68, 0.6573], ["Si", 0.5246, 0.6239, 0.8111], ["Si", 0.3366, 0.9489, 0.5905], ["O", 0.9229, 0.3849, 0.5758], ["O", 0.9113, 0.8972, 0.1563], ["O", 0.0202, 0.5729, 0.6631], ["Si", 0.3476, 0.9795, 0.7996], ["Si", 0.5662, 0.7821, 0.2651], ["Si", 0.7992, 0.6006, 0.1086], ["Si", 0.4352, 0.2721, 0.4472], ["O", 0.8739, 0.4551, 0.3533], ["Si", 0.1715, 0.731, 0.0092], ["O", 0.8069, 0.1291, 0.9358], ["O", 0.5703, 0.1265, 0.1676], ["Si", 0.154, 0.1279, 0.8307], ["Si", 0.1885, 0.3098, 0.4832], ["Si", 0.0723, 0.7032, 0.634], ["O", 0.8903, 0.976, 0.3709], ["O", 0.1783, 0.1515, 0.697], ["Si", 0.1306, 0.0903, 0.5817], ["O", 0.1101, 0.1937, 0.4925], ["Si", 0.9307, 0.5534, 0.2661], ["O", 0.1444, 0.4109, 0.563], ["N", 0.6438, 0.3117, 0.9178], ["O", 0.8078, 0.504, 0.7207], ["Si", 0.9297, 0.8264, 0.036], ["N", 0.616, 0.1108, 0.7923], ["Si", 0.7443, 0.6207, 0.6799], ["N", 0.8216, 0.2713, 0.7614], ["N", 0.9095, 0.5067, 0.1189], ["Si", 0.7327, 0.8565, 0.698], ["O", 0.7953, 0.736, 0.74], ["O", 0.0154, 0.1033, 0.0528], ["N", 0.6325, 0.9435, 0.0139], ["Si", 0.5628, 0.9908, 0.1356], ["Si", 0.0639, 0.1796, 0.1612], ["Si", 0.9101, 0.3657, 0.0826], ["Si", 0.655, 0.7929, 0.0127], ["N", 0.0369, 0.7468, 0.0233], ["N", 0.0276, 0.8138, 0.709], ["O", 0.44, 0.56, 0.0767], ["O", 0.4553, 0.2649, 0.7704], ["Si", 0.5483, 0.3621, 0.8163], ["N", 0.6789, 0.522, 0.0671], ["O", 0.2134, 0.2235, 0.9103], ["Si", 0.7227, 0.2045, 0.8514], ["Si", 0.3366, 0.8857, 0.1698], ["O", 0.0661, 0.842, 0.3131], ["O", 0.2826, 0.936, 0.2868], ["O", 0.2367, 0.7295, 0.3891], ["O", 0.184, 0.3406, 0.3502], ["Si", 0.9805, 0.9366, 0.2703], ["Si", 0.3261, 0.8296, 0.3707], ["O", 0.5093, 0.3946, 0.4627], ["O", 0.2184, 0.744, 0.8785], ["O", 0.2324, 0.0145, 0.8604], ["O", 0.3891, 0.8766, 0.4878], ["O", 0.2878, 0.4068, 0.993], ["Si", 0.2725, 0.3164, 0.2523], ["O", 0.3071, 0.4438, 0.2056], ["Si", 0.9317, 0.0691, 0.9455], ["O", 0.8248, 0.648, 0.2383], ["Si", 0.2734, 0.2708, 0.0246], ["N", 0.5284, 0.2054, 0.5533], ["O", 0.3172, 0.276, 0.5135], ["Si", 0.5028, 0.1558, 0.6924], ["O", 0.0487, 0.7281, 0.5], ["O", 0.6141, 0.6081, 0.7102], ["O", 0.5664, 0.344, 0.144], ["Si", 0.0963, 0.7146, 0.3717], ["N", 0.8681, 0.2222, 0.4049], ["Si", 0.5916, 0.9832, 0.872], ["O", 0.4277, 0.9669, 0.1119], ["N", 0.4021, 0.0483, 0.6797], ["Si", 0.5996, 0.3377, 0.5536], ["N", 0.055, 0.5982, 0.3056], ["Si", 0.7945, 0.378, 0.6618], ["O", 0.9498, 0.3356, 0.9529], ["O", 0.745, 0.6339, 0.5406], ["N", 0.5992, 0.7309, 0.1354], ["N", 0.6643, 0.8523, 0.5743], ["O", 0.988, 0.2938, 0.1722], ["O", 0.6001, 0.9201, 0.2498], ["O", 0.5065, 0.4849, 0.8558], ["Si", 0.9283, 0.112, 0.3629], ["Si", 0.4849, 0.2348, 0.1729], ["Si", 0.2852, 0.7227, 0.7622], ["Si", 0.6669, 0.3725, 0.0549], ["O", 0.7983, 0.7415, 0.0295], ["Si", 0.9555, 0.2769, 0.827], ["O", 0.7828, 0.3134, 0.0965], ["N", 0.2003, 0.2355, 0.1466], ["Si", 0.3119, 0.5112, 0.0833], ["O", 0.0402, 0.3592, 0.7551], ["O", 0.9089, 0.9313, 0.9409], ["O", 0.22, 0.9979, 0.5367], ["Si", 0.6652, 0.7396, 0.4927], ["Si", 0.85, 0.355, 0.4438], ["O", 0.654, 0.8817, 0.8075], ["N", 0.4092, 0.6765, 0.7644], ["Si", 0.5629, 0.6107, 0.0553], ["N", 0.5853, 0.6896, 0.9313], ["O", 0.3044, 0.8711, 0.711]]}, "run_times": ["r²SCAN and HSE06 on the channel's crystal in our DFT code (8 atoms): 8 s on 16 vCPUs (Intel Xeon).", "melt, quench and vibrations of the glass with PET-MAD, 6 runs (118 atoms): 2,823 to 2,901 s each on 4 vCPUs (AMD EPYC).", "r²SCAN relaxation of the glass in our DFT code, 6 runs (118 atoms): 81 to 374 s each on 16 vCPUs (AMD EPYC, Intel Xeon).", "levels of the glass in our DFT code, once with HSE06 and twice with dielectric-dependent PBE0, 6 runs (118 atoms): 159 to 203 s each on 16 vCPUs (AMD EPYC).", "melt and quench of the insulator on the channel with PET-MAD, 10 runs (291 atoms): 828 to 2,012 s each on 16 vCPUs (AMD EPYC, Intel Xeon).", "r²SCAN relaxation of the stack in our DFT code, 10 runs (387 atoms): 128 to 334 s each on 16 vCPUs (AMD EPYC, Intel Xeon)."]}